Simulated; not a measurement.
{"formula": "Co(C2H8N2)(C2O4)", "space_group": "P-1", "property": "lattice thermal conductivity", "of": {"temperature_K": 600}, "method": {"name": "the phonons' Boltzmann equation with three-phonon, four-phonon and isotope scattering but none by spins, and wave-like tunnelling between branches, on forces from r²SCAN+rVV10", "program": "The DFT code, phono3py 4.13 and FourPhonon 1.3, with our own scripts for the force constants", "known_error": "In our tests near 300 K, some in PBEsol, crystals that were too anharmonic for this method or had imaginary modes came out at 0.3 to 4 times the measured value."}, "notes": ["The forces are those of the antiferromagnetic state that was calculated, at 0 K. Heat that the spins carry is left out, and so is their scattering of phonons. That scattering would lower the lattice's part, above all where the spins are disordered. In our test at 300 K, MnF₂, MnO and MnTe, and NiO and Fe₂O₃ with a U, came out at 0.7 to 1.4 times their measured conductivities, but Cr₂O₃ at 3.4 times.", "An element's sites are numbered in the order in which the structure lists them.", "Wavevectors q are in the reciprocal axes of the conventional cell.", "The remaining notes are on the crystal's structure and ground state.", "Without a U, the gap in r²SCAN+rVV10 of a compound with moments on an open d shell can be several times too narrow.", "r²SCAN+rVV10 can choose the wrong magnetic order, or give one to a crystal that really has none."], "caution": "Some of these results are doubtful; see the notes after them.", "values": {"conductivity_W_per_m_K": null}, "structure": {"cell": {"a": 5.409, "b": 5.468, "c": 5.745, "alpha": 105.33, "beta": 94.31, "gamma": 101.52}, "sites": [["N", "2i", 0.3023, 0.1369, 0.2997], ["H", "2i", 0.2245, 0.8592, 0.4902], ["H", "2i", 0.2514, 0.2725, 0.4353], ["H", "2i", 0.4218, 0.7884, 0.2599], ["H", "2i", 0.4575, 0.2323, 0.2418], ["Co", "1a", 0, 0, 0], ["C", "2i", 0.0974, 0.493, 0.9083], ["C", "2i", 0.3817, 0.9427, 0.4061], ["O", "2i", 0.1632, 0.6895, 0.8332], ["O", "2i", 0.1752, 0.2869, 0.847]], "relaxed_in": "r²SCAN+rVV10", "starting_structure": "a measured one from the Crystallography Open Database"}, "ground_state": {"method": "r²SCAN+rVV10", "program": "dft", "energy_above_hull_meV_per_atom": 104, "magnetic_order": "antiferromagnetic"}, "notes_on_the_results": {"notes": ["The conductivity isn't settled, since the calculation gives its phonons a mean width of 36.9% of their frequencies, counting none as over 100%, which is too wide for the method, whose limit is 8%. That width may be the method's error, since the crystal has stiff bonds, with phonons up to 3471 cm⁻¹, and where such bonds swing, as in a molecular ion, this method can overstate four-phonon scattering. Without four-phonon scattering, whose calculated rates are unsure once they are so high, the mean width would be 3.9%. The fitted force constants give no imaginary phonon.", "Much of the heat would pass by tunnelling between modes, which this method overestimates in a crystal of weakly bound layers, chains or molecules. The solution itself came to 3.23 W/(m K), as a mean over directions. That and the figures below may be far off, and count as no values. In our tests, crystals that were too anharmonic mostly came out at 0.4 to 0.9 times their measured conductivities, but CuI at 4 times. The force constants were fitted to the forces in 70 randomly displaced supercells, with Born charges found by perturbation theory with PBEsol+U, on the crystal as relaxed in that, with a U of 3.32 eV on Co.", "By direction, the solution came to 3.31 W/(m K) along a, 3.31 along b and 3.24 along c, and its principal values are 1.68, 3.29 and 4.70. The lowest lies 42° from the normal to b and c. The lowest isn't settled, since much of it is tunnelling between modes, which this method overestimates across weakly bound layers or chains.", "The heat capacity is 3.13 MJ/(m³ K). In displacements as large as classical thermal motion's, the cubic forces are 19% of the harmonic ones. The strongest bonds set that figure, which says little of a loosely held atom. Over all the modes, most of which carry little heat, the phonons' widths are on average 36.9% of their frequencies, and would be 3.9% without four-phonon scattering. Four-phonon collisions make 51% of the scattering of those that carry the heat.", "Half of the heat is carried by phonons below 66 cm⁻¹, and nine tenths below 246, in a spectrum that reaches 3471 and whose widest gap runs from 1705 to 3054. Half is carried by free paths of over 4.0 nm, in modes that hold 0.53% of the heat capacity. Half is carried by phonons that are faster than 4.0 km/s, and half by those that live longer than 0.91 ps. These medians follow whichever modes still carry the heat, so more scattering can raise them.", "By frequency, in steps of 50 cm⁻¹ from zero, the shares of the heat are 28, 54, 7, 1, 1 and 6%, with 4% above 300. By branch, counted from the lowest at each wavevector, the first 6 carry 15, 34, 36, 1, 3 and 0%, and the other 51 together 12%.", "These are the 8 modes with the largest shares of the heat on this mesh of 343 wavevectors, each with its number of equivalent wavevectors, its frequency, speed and lifetime, and their joint share: branch 3 at q = (0, 1/7, 0), ×2, 66 cm⁻¹, 7.3 km/s, 2.7 ps, 6.8%; branch 3 at q = (1/7, 0, 0), ×2, 47 cm⁻¹, 7.1 km/s, 1.9 ps, 4.7%; branch 2 at q = (0, 0, 1/7), ×2, 29 cm⁻¹, 4.6 km/s, 4.6 ps, 4.4%; branch 3 at q = (0, 0, 1/7), ×2, 47 cm⁻¹, 7.1 km/s, 1.2 ps, 2.8%; branch 2 at q = (1/7, 0, 0), ×2, 32 cm⁻¹, 4.8 km/s, 2.5 ps, 2.7%; branch 3 at q = (0, 1/7, −1/7), ×2, 78 cm⁻¹, 7.0 km/s, 1.0 ps, 2.4%; branch 3 at q = (1/7, −1/7, 0), ×2, 76 cm⁻¹, 7.2 km/s, 0.88 ps, 2.1%; branch 2 at q = (2/7, 0, −1/7), ×2, 50 cm⁻¹, 6.1 km/s, 1.7 ps, 2.0%. The modes nearest Γ also stand for the longer waves that the mesh misses, so their shares, and those of the lowest frequencies, depend on the mesh. The four-phonon rates are sampled at random, so the lifetime and share of a mode that is scattered mostly that way can be far off.", "It would be 41% higher without four-phonon scattering, the same with one isotope of each element, and the same by relaxation times, which treat every collision as resisting the flow. Tunnelling between modes gives 82% of it, or 2.6 W/(m K), which is left out of the shares of the heat above. Our own correction for the longest sound waves, which phono3py's mesh samples poorly, gives 3% of the conductivity. In grains of 100 nm, whose walls scatter every phonon, it is 3.19 W/(m K), or 99% as much. That includes 2.6 W/(m K) of tunnelling, which was calculated again with the walls' scattering added to the modes' widths. Of the heat in those grains, tunnelling aside, half is carried below 66 cm⁻¹ and nine tenths below 255, and the lowest three branches carry 84%. Tunnelling isn't calculated again for the mean values without four-phonon scattering and with one isotope of each element, but is held at 2.6 W/(m K).", "By the fitted force constants, the lowest optical mode at Γ is 115 cm⁻¹, with 73% of its kinetic energy on O (39% on O1 and 35% on O2) and 13% on N; and the lowest mode of the waves that double the cell, at q = (1/2, 0, 1/2), is 43 cm⁻¹, with 32% of its kinetic energy on Co, 30% on O (15% on O1 and 15% on O2), 22% on C (11% on C1 and 11% on C2) and 13% on N. A mode can be low because its atoms are heavy, so these shares needn't show which atom is held most loosely.", "At 600 K its phonons are strongly damped. Heat then also shifts their frequencies, which is left out, and can change the value by a third or more. The widths and the four-phonon share may be too high, and the conductivity too low, since the crystal has stiff bonds, with phonons up to 3471 cm⁻¹, and where such bonds swing, as in a molecular ion, this method can overstate four-phonon scattering. Hydrogen's zero-point motion is large, and its effect on the force constants is left out. In our test, r²SCAN gave LiH 1.5 times its measured conductivity, and NaH 3 times a pressed pellet's.", "A separate calculation of its harmonic spectrum, by frozen waves, found no imaginary mode at its own wavevectors.", "The remaining notes are on the crystal's structure and ground state.", "The crystal's relaxation began in space group C2/m with 19 atoms in the primitive cell, and didn't keep that symmetry."]}, "run_times": {"this_property": ["Drawing of randomly displaced supercells: 6 s on 4 vCPUs (AMD EPYC).", "r²SCAN+rVV10 single point, 74 runs (spin-polarised): from 42 s (114 atoms, 6 k-points) to 8.0 min (190 atoms, 12 k-points) on 16 vCPUs, summing to 2.1 h.", "PBEsol+U single point, 2 runs (38 atoms, 36 k-points, spin-polarised): 11 to 13 s each on 16 vCPUs (AMD EPYC).", "PBEsol+U search for the lowest filling of the orbitals (38 atoms, 12 k-points, spin-polarised, light settings): 2.6 min on 4 vCPUs (AMD EPYC).", "PBEsol+U relaxation, 2 runs (38 atoms, spin-polarised): 32 s (36 k-points, 13 steps) and 33 s (140 k-points, 2 steps) on 16 vCPUs (AMD EPYC).", "PBEsol+U single point with band energies, 3 runs (38 atoms, 140 k-points, spin-polarised): from 23 s (bands at 30 k-points) to 35 s (bands at 131 k-points) on 16 vCPUs (AMD EPYC), summing to 85 s.", "PBEsol+U DFPT permittivity and Born charges with their ground state (38 atoms, 48 k-points, further k-points of its own for the field's response, spin-polarised): 2.1 min on 16 vCPUs (AMD EPYC).", "phono3py and FourPhonon, phonon Boltzmann transport with three-phonon scattering and randomly sampled four-phonon processes, after a fit of force constants to given forces (19 atoms, 343 three-phonon q-points): 13 min on 16 vCPUs (AMD EPYC).", "Together these used 39 vCPU-hours."]}}